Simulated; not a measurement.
{"formula": "NiF2", "space_group": "P4_2/mnm", "property": "lattice thermal conductivity", "of": {"temperature_K": 300}, "method": {"name": "the phonons' Boltzmann equation with three-phonon, four-phonon and isotope scattering but none by spins, and wave-like tunnelling between branches, on forces from r²SCAN+U", "program": "The DFT code, phono3py 4.13 and FourPhonon 1.3, with our own scripts for the force constants", "known_error": "In our test of r²SCAN near 300 K on 44 crystals that are bonded in three dimensions, it lay typically 13% above single crystals' measured values and 50% above polycrystals', and one in ten was off by a factor of 2. None of those was a metal or a magnet, or held hydrogen."}, "notes": ["The conductivity is a mean over directions, for the perfect lattice as it is at 0 K, whether or not that survives to this temperature.", "The force constants were fitted to the forces in 108 randomly displaced supercells, with Born charges found by perturbation theory with PBEsol+U, on the crystal as relaxed in that, with a U of 6.2 eV on Ni.", "The forces are those of the antiferromagnetic state that was calculated, at 0 K. Heat that the spins carry is left out, and so is their scattering of phonons. That scattering would lower the lattice's part, above all where the spins are disordered. In our test at 300 K, MnF₂, MnO and MnTe, and NiO and Fe₂O₃ with a U, came out at 0.7 to 1.4 times their measured conductivities, but Cr₂O₃ at 3.4 times.", "The strongest bonds set the cubic forces' share, which says little of a loosely held atom.", "The carriers' medians are weighted by the heat that each mode carries, and that of the free path needn't be the product of the other two. These medians follow whichever modes still carry the heat, so more scattering can raise them.", "Branches are counted from the lowest at each wavevector.", "The phonons' mesh has 2,057 wavevectors, and a listed mode's share of the heat is that of all its equivalent wavevectors together. The modes nearest Γ also stand for the longer waves that the mesh misses, so their shares, and those of the lowest frequencies, depend on the mesh.", "Tunnelling between branches is in the conductivity, and is left out of the shares of the heat and of the medians.", "The grains' walls are taken to scatter every phonon. The values by axis within one grain include tunnelling.", "The heat capacity and the diffusivity too are the vibrations' alone.", "Wavevectors q are in the reciprocal axes of the conventional cell.", "The remaining notes are on the crystal's structure and ground state.", "In our tests on five chlorides and bromides, the gap in r²SCAN with a U was up to 1.5 eV too narrow. We have tested no fluoride, whose gap may be several eV too narrow.", "r²SCAN+U can choose the wrong magnetic order, or give one to a crystal that really has none."], "structure": {"cell": {"a": 4.663, "c": 3.073}, "sites": [["Ni", "2a", 0, 0, 0], ["F", "4f", 0.303, 0.303, 0]], "relaxed_in": "r²SCAN+U (U = 2.4 eV on Ni)", "starting_structure": "a calculated one from the Materials Project"}, "values": {"conductivity_W_per_m_K": 18, "conductivity_by_axis_W_per_m_K": {"a": 15, "b": 15, "c": 26}, "isotopically_pure_conductivity_W_per_m_K": 19, "conductivity_in_100_nm_grains_W_per_m_K": 13, "conductivity_by_axis_within_one_100_nm_grain_W_per_m_K": {"a": 10, "b": 10, "c": 18}, "frequency_below_which_heat_is_carried_in_100_nm_grains_cm-1": {"50%": 126, "90%": 237}, "percent_of_heat_by_the_lowest_three_branches_in_100_nm_grains": 55, "lattice_thermal_diffusivity_mm2_per_s": 5.9, "isochoric_heat_capacity_MJ_per_m3_K": 3.11, "heat_carriers": {"median_free_path_nm": 24, "median_speed_km_per_s": 3.0, "median_lifetime_ps": 7.1, "percent_of_heat_capacity_that_carries_half_the_heat": 4.1}, "frequency_below_which_heat_is_carried_cm-1": {"50%": 106, "90%": 219}, "percent_of_heat_by_frequency_cm-1": {"0 to 50": 22, "50 to 100": 23, "100 to 150": 26, "150 to 200": 14, "200 to 250": 8, "250 to 300": 4, "over 300": 3}, "percent_of_heat_by_branch": {"1": 32, "2": 21, "3": 11, "4": 13, "5": 6, "6": 4, "7 to 18": 13}, "modes_that_carry_the_most_heat": [{"branch": 1, "at": "q = (1/11, 0, 0)", "equivalent_wavevectors": 4, "frequency_cm-1": 20, "speed_km_per_s": 3.1, "lifetime_ps": 200, "percent_of_heat": 2.3}, {"branch": 1, "at": "q = (1/11, 0, 1/17)", "equivalent_wavevectors": 8, "frequency_cm-1": 27, "speed_km_per_s": 3.0, "lifetime_ps": 120, "percent_of_heat": 2.2}, {"branch": 3, "at": "q = (0, 0, 1/17)", "equivalent_wavevectors": 2, "frequency_cm-1": 44, "speed_km_per_s": 6.8, "lifetime_ps": 62, "percent_of_heat": 1.8}, {"branch": 2, "at": "q = (1/11, 1/11, 1/17)", "equivalent_wavevectors": 8, "frequency_cm-1": 41, "speed_km_per_s": 3.7, "lifetime_ps": 56, "percent_of_heat": 1.4}, {"branch": 2, "at": "q = (1/11, 0, 1/17)", "equivalent_wavevectors": 8, "frequency_cm-1": 36, "speed_km_per_s": 4.1, "lifetime_ps": 40, "percent_of_heat": 1.4}, {"branch": 3, "at": "q = (1/11, 0, 1/17)", "equivalent_wavevectors": 8, "frequency_cm-1": 57, "speed_km_per_s": 6.3, "lifetime_ps": 16, "percent_of_heat": 1.3}, {"branch": 2, "at": "q = (1/11, 0, 0)", "equivalent_wavevectors": 4, "frequency_cm-1": 30, "speed_km_per_s": 4.6, "lifetime_ps": 51, "percent_of_heat": 1.3}, {"branch": 3, "at": "q = (1/11, 0, 0)", "equivalent_wavevectors": 4, "frequency_cm-1": 36, "speed_km_per_s": 5.4, "lifetime_ps": 35, "percent_of_heat": 1.3}], "heat_capacity_weighted_anharmonic_linewidth_percent_of_frequency": 1.3, "cubic_forces_at_classical_thermal_displacements_percent_of_harmonic": 20, "four_phonon_percent_of_heat_carrying_phonons_scattering": 10, "tunnelling_percent_of_conductivity": 1}, "ground_state": {"method": "r²SCAN+U", "program": "dft", "energy_above_hull_meV_per_atom": 0, "magnetic_order": "antiferromagnetic"}, "notes_on_the_results": {"notes": ["The conductivity would be 12% higher without four-phonon scattering, and 3% lower in the relaxation-time approximation.", "Our own correction for the longest sound waves, which phono3py's mesh samples poorly, gives 7% of the conductivity.", "By the fitted force constants, the lowest optical mode at Γ is 60 cm⁻¹, moving the atoms mostly perpendicular to c, with 100% of its kinetic energy on F; and the lowest mode of the waves that double the cell, at M, is 92 cm⁻¹, moving the atoms mostly perpendicular to c, with 75% of its kinetic energy on Ni and 25% on F. A mode can be low because its atoms are heavy, so these shares needn't show which atom is held most loosely.", "A separate calculation of its harmonic spectrum, by frozen waves, found no imaginary mode at its own wavevectors.", "The remaining notes are on the crystal's structure and ground state.", "The crystal's relaxation began in space group Pnnm with 6 atoms in the primitive cell, and ended within 0.03 Å of the higher symmetry of space group P4_2/mnm."]}, "run_times": {"this_property": ["Drawing of randomly displaced supercells: 1 s on 4 vCPUs (AMD EPYC).", "r²SCAN+U single point, 106 runs (spin-polarised): from 12 s (18 atoms, 12 k-points) to 47 s (30 atoms, 12 k-points) on 4 vCPUs (AMD EPYC), summing to 39 min.", "r²SCAN+U single point, 6 runs (30 atoms, spin-polarised): from 14 s (18 k-points) to 21 s (3×3×3 k-mesh) on 16 vCPUs (AMD EPYC), summing to 1.7 min.", "PBEsol+U single point (6 atoms, 128 k-points, spin-polarised): 9 s on 4 vCPUs (AMD EPYC).", "PBEsol+U relaxation (6 atoms, 128 k-points, spin-polarised, 6 steps): 11 s on 4 vCPUs (AMD EPYC).", "PBEsol+U relaxation (6 atoms, 540 k-points, spin-polarised, 2 steps): 11 s on 16 vCPUs (AMD EPYC).", "PBEsol+U single point with band energies, 3 runs (6 atoms, 540 k-points, spin-polarised): from 12 s (bands at 29 k-points) to 24 s (bands at 253 k-points) on 4 vCPUs (AMD EPYC), summing to 52 s.", "PBEsol+U DFPT permittivity and Born charges with their ground state (6 atoms, 128 k-points, spin-polarised): 37 s on 16 vCPUs (AMD EPYC).", "phono3py and FourPhonon, phonon Boltzmann transport with three-phonon scattering and randomly sampled four-phonon processes, after a fit of force constants to given forces (6 atoms, 2,057 three-phonon q-points): 4.8 min on 16 vCPUs (Intel Xeon).", "Together these used 4.6 vCPU-hours."]}}